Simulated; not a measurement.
{"formula": "AmCl5", "space_group": "P-1", "property": "magnetic ordering temperature, exchange couplings and magnons", "method": {"name": "r²SCAN+rVV10 fit to collinear orders' energies, with a classical Monte Carlo", "program": "The DFT code and UppASD 6.0.2", "known_error": "Our tests had too few crystals with such spins to give its error."}, "notes": ["These values belong to the calculated collinear order, which may well not be the real one, and another order would have others.", "The couplings are from the energies of collinear orders, with the relaxed crystal held. 26 runs were made, in cells of up to 24 atoms. The k-meshes have 32 to 72 points.", "The Curie–Weiss temperature is much rougher than an ordering temperature, and can have the wrong sign where couplings compete.", "With the same couplings, quantum spins S would have mean-field and Curie–Weiss temperatures (S + 1)/S times as large as these classical ones.", "The remaining notes are on the crystal's structure and ground state.", "Nearly all the compounds of Am from which the hull is built are copies of like elements' compounds, so a missing competing phase is likelier than usual.", "A partly filled 5f shell has several states in r²SCAN, and a calculation can end in one that is up to 0.1 eV per atom above the lowest, with another gap and another ranking of the magnetic orders. In our tests against measurement, r²SCAN bound trivalent americium too weakly, by about 0.8 eV for each Am atom, and tetravalent by 0.4. So it can make americium divalent where it really isn't.", "r²SCAN puts the filled 5f levels of americium too high and the empty ones too low, so the real gap may be much wider than r²SCAN's, as it was by 1.5 to 2 eV in our tests of three dioxides.", "The ground state's two gaps alone don't show whether spin–orbit coupling has inverted the bands.", "With spin–orbit coupling a gap in r²SCAN+rVV10 is usually too narrow, unless the bands are inverted, so it needn't be nearer the real one than the gap without.", "r²SCAN+rVV10 can choose the wrong magnetic order, or give one to a crystal that really has none."], "caution": "The crystal's structure or ground state is in some doubt; see the notes after the results.", "structure": {"cell": {"a": 4.405, "b": 5.453, "c": 6.872, "alpha": 103.03, "beta": 87.44, "gamma": 94.54}, "sites": [["Am", "1a", 0, 0, 0], ["Cl", "1c", 0, 0.5, 0], ["Cl", "2i", 0.1384, 0.3569, 0.4449], ["Cl", "2i", 0.5127, 1.0338, 0.7622]], "relaxed_in": "r²SCAN+rVV10", "starting_structure": "a guess, made by putting other elements into another crystal's structure, with its cell estimated from like compounds, by learned potentials and a fit to DFT's volumes"}, "values": {"curie_temperature_K": null}, "ground_state": {"method": "r²SCAN+rVV10", "program": "dft", "energy_above_hull_meV_per_atom": 70, "magnetic_order": "ferromagnetic", "kind_of_order_is_decided_in_this_method": false}, "notes_on_the_results": {"notes": ["Because of the f moments of Am, none of the figures below is given as a value.", "They are fitted to E = −Σ J e·e over pairs of unit vectors, so a positive J favours parallel spins. There are 10 couplings, out to 8.9 Å, which take in those of longer bonds. Of the couplings, 6 are too small to tell from none, and taken as none. The fit misses the energies by 0.06 meV per spin, where those energies span 7.2 meV per spin. With only 7 of the couplings it misses by 0.07, so the others may be standing in for something else, and the results are rough. The spins are Am 6.0 μB, by the orders' net moments. Spin–orbit coupling is left out, and the functional describes the f moments of Am badly, so what follows may be far from the truth.", "The chief couplings in meV, each with the first atom's number of such neighbours: Am–Am +1.81 (2 at 4.41 Å), +1.70 (2 at 5.45 Å), +0.05 (2 at 7.28 Å), +0.07 (2 at 8.33 Å).", "All of one atom's couplings add up to: Am +7.26 meV.", "In the model this order is stable against every small turn, so no spiral, canting or other order lies lower.", "In a classical Monte Carlo (UppASD) it orders at 16 K, against 28 K in mean field. The Curie–Weiss temperature is +28 K for these classical spins.", "Magnons, by UppASD's linear spin-wave theory without anisotropy: their band is 4.8 meV wide, and the stiffness D of ħω = Dq² is 6.0 meV Å², the geometric mean of three principal values that run from 0.98 to 18. That is an exchange stiffness A of 0.09 pJ/m.", "The remaining notes are on the crystal's structure and ground state.", "The crystal's relaxation moved far from the starting structure.", "The crystal's strongest bonds, judged by their lengths, formed layers before its relaxation, and now form a three-dimensional network.", "The ground state's moments on americium are the spins alone, without the orbital moments that spin–orbit coupling brings. The real moments on americium, and their order, may be quite different, or they may vanish.", "The magnetic order is undecided, since the lowest states are too close to rank with confidence.", "The gap depends on the order: in r²SCAN+rVV10 and on the same k-points, another state, with opposed spins and no net moment, has a gap that is 0.08 eV wider."]}, "run_times": {"this_property": ["r²SCAN+rVV10 single point, 26 runs (spin-polarised): from 24 s (12 atoms, 72 k-points) to 2.9 min (24 atoms, 32 k-points) on 16 vCPUs, summing to 30 min.", "UppASD, classical Heisenberg Monte Carlo temperature scan with the model's ground state and spin waves (1 spin and 4 couplings per cell, supercells of some thousands of spins): 18 s on 16 vCPUs (AMD EPYC).", "Together these used 8.1 vCPU-hours."]}}